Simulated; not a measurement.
{"formula": "MnAu6Zn8", "space_group": "R-3", "property": "relaxed structure and formation energy", "method": {"name": "r²SCAN", "program": "our DFT code", "known_error": "On magnetic metals in our tests, it missed measured formation enthalpies by 0.08 eV per atom and volumes by 2% on average. Its competing phases and elements may have used any of our builds. Put on one zero, their energies agreed within 0.13 meV per atom in nine of ten, but about one magnetic run in fifty ended in another state."}, "notes": ["A learned potential took the relaxation's first steps, and DFT finished it. No distortion of lower symmetry was looked for, except any that an order of spins or orbitals brings, so the crystal may be unstable against one.", "The values with spin–orbit coupling rest on a further run, with no atom moved and the spins started along c. All the others leave it out. In our tests on six compounds, our DFT code and VASP differed by 0.01 eV per atom on average in the coupling's effect on the formation energy.", "The hull is built from a list of measured and predicted phases of these elements, in the same method. Most of those were relaxed by a learned potential and then loosely by DFT, which in a few left the potential's cell as it was.", "In our tests the cohesive energies of 22 transition metals missed by 0.4 eV per atom on average, and a compound carries its elements' errors in proportion.", "The states at the Fermi level are averaged over about 0.1 eV.", "A label such as Zn1 counts that element's sites, in the structure's order.", "The formation energy is relative to antiferromagnetic δ-Mn (lower in r²SCAN than its usual form), fcc Au and hcp Zn.", "Our list of phases has no other structure of this formula, so none was compared.", "r²SCAN can give a metal moments that are too large, or that the real one lacks, and can choose the wrong order."], "caution": "Some of these results are doubtful; see the notes after them.", "values": {"formation_energy_eV_per_atom": -0.205, "energy_above_hull_meV_per_atom": 21, "cohesive_energy_eV_per_atom": 2.57, "band_gap_eV": 0.0, "states_at_fermi_level_per_eV_per_atom": 0.32, "unenhanced_sommerfeld_coefficient_mJ_per_K2_per_mol_of_atoms": 0.75, "density_g_per_cm3": 11.23, "volume_Å3_per_atom": 17.34, "magnetic_order": "antiferromagnetic", "kind_of_order_is_decided_in_this_method": false, "net_moment_μB_per_formula_unit": 0.0, "formation_energy_with_spin_orbit_eV_per_atom": -0.222, "band_gap_with_spin_orbit_eV": 0.0, "states_at_fermi_level_with_spin_orbit_per_eV_per_atom": 0.32, "dimensions_of_bonding": 3, "is_polar": false, "nearest_neighbours_Å": {"Au–Zn": 2.55, "Mn–Au": 2.7}, "neighbours": {"Mn": "6 Au at 2.70 Å and 6 Zn at 3.08 Å", "Au": "7 Zn at 2.55 to 2.78 Å, 1 Mn at 2.70 Å and 1 Au at 3.00 Å", "Zn1": "6 Au at 2.64 Å and 6 Zn (3 at 3.16 and 3 at 3.17 Å)", "Zn2": "5 Au at 2.55 to 2.78 Å, 5 Zn at 2.89 to 3.17 Å and 1 Mn at 3.08 Å"}, "lowest_mixture_of_other_formulas": [{"formula": "Au2Zn3", "space_group": "Cmcm", "share_of_atoms": 0.778, "formation_energy_eV_per_atom": -0.211, "structure_is_from": "Alexandria"}, {"formula": "MnAu", "space_group": "P4/mmm", "share_of_atoms": 0.133, "formation_energy_eV_per_atom": -0.345, "structure_is_from": "the Materials Project"}, {"formula": "AuZn3", "space_group": "Pm-3n", "share_of_atoms": 0.089, "formation_energy_eV_per_atom": -0.18, "structure_is_from": "the Materials Project"}], "energy_above_that_mixture_meV_per_atom": 21}, "structure": {"cell": {"a": 7.515, "c": 15.956}, "sites": [["Mn", "3a", 0, 0, 0], ["Au", "18f", 0.0011, 0.3398, 0.0559], ["Zn", "6c", 0, 0, 0.3327], ["Zn", "18f", 0.0005, 0.6764, 0.118]], "relaxed_in": "r²SCAN", "before_relaxation": {"source": "a calculated one from the Alexandria database", "space_group": "R-3", "cell": {"a": 7.608, "c": 16.176}, "sites": [["Mn", "3a", 0, 0, 0], ["Au", "18f", 0.0006, 0.3386, 0.0556], ["Zn", "6c", 0, 0, 0.3336], ["Zn", "18f", 0.0005, 0.6777, 0.1181]]}}, "notes_on_the_results": {"notes": ["The magnetic order is undecided, since the lowest states are too close to rank with confidence."]}, "run_times": {"relaxation_and_ground_state": ["The learned potential PET-OMat, first guess at the structure, which DFT may not use (15 atoms): 13 s on 4 vCPUs (AMD EPYC).", "Our DFT code, r²SCAN single point (15 atoms, 50 k-points, spin-polarised): 22 s on 4 vCPUs (Intel Xeon).", "Our DFT code, r²SCAN single point, 7 runs (spin-polarised): from 7 s (15 atoms, 162 k-points, light settings) to 63 s (30 atoms, 108 k-points, light settings) on 16 vCPUs (AMD EPYC), summing to 2.8 min.", "Our DFT code, r²SCAN relaxation, 3 runs (spin-polarised): from 16 s (15 atoms, 162 k-points, 5 steps) to 39 s (30 atoms, 196 k-points, 4 steps) on 16 vCPUs (AMD EPYC), summing to 78 s.", "Our DFT code, r²SCAN single point (30 atoms, 196 k-points, spin-polarised): 4.3 min on 16 vCPUs (AMD EPYC).", "Our DFT code, r²SCAN relaxation (30 atoms, 196 k-points, spin-polarised, 5 steps): 23 min on 32 vCPUs (Intel Xeon).", "Our DFT code, r²SCAN single point with band energies (30 atoms, 196 k-points, bands at 98 k-points, spin-polarised): 2.0 min on 16 vCPUs (Intel Xeon).", "Our DFT code, r²SCAN single point with density of states (30 atoms, 49 k-points, 392-point k-mesh for the density of states, spin-polarised): 29 s on 16 vCPUs (AMD EPYC).", "Our DFT code, r²SCAN+SOC single point with density of states (30 atoms, 49 k-points, 392-point k-mesh for the density of states): 2.2 min on 16 vCPUs (AMD EPYC).", "Together these used 16 vCPU-hours."]}}